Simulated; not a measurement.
{"film": "amorphous In–Ga–Zn oxide (In:Ga:Zn = 3:1:1)", "defect": "an oxygen vacancy", "series": "Oxygen vacancies in amorphous In–Ga–Zn oxide (In:Ga:Zn = 3:1:1), from site to site", "method": "Plane-wave PAW DFT in our DFT code, at the one k-point (¼, ¼, ¼) and at the film's own fixed lattice. r²SCAN found the structures, with the middle of a smooth cutoff at 330 eV in the searches and then at 540 eV. HSE06, DD-PBE0 and HISS are single points at those structures, at 510 eV. DD-PBE0 has 1/ε∞ = 0.26 of exact exchange, by the film's calculated ε∞, and HISS is a double range-separated hybrid. An even number of electrons was relaxed without spin, and then tested for a lower magnetic state in r²SCAN, but in the hybrids only at saddles with a narrow gap. \"HSE06, relaxed\" is no single point, but has each structure converged again in HSE06. At each charge DFT relaxed starting structures about the site, and for a full shell that stayed there a learned potential proposed more. The lowest form at the site was taken, which needn't be the lowest in the cell. Where hops were searched, it then settled, step by step, into any lower minimum that it reaches with its electrons kept, either over less than 0.2 eV or, if that minimum is no hop away, by a way no higher than its lowest hop. Values are for the settled form unless they say otherwise. A vacancy lies at that O site of the perfect film which is left over when all O are matched to those by the least movement, so it can move while trapped electrons stay on some of the same metals. An ionised one often settles at another site, and its main level then includes that move. Annealing, which wasn't done, would let an ionised one find lower sites and the glass close up further about it, and so raise its levels. A formation energy has the Fermi level at the conduction edge, counts O from ½O₂ and H from ½H₂ at rest, and has Kumagai and Oba's correction for a charge's images. A level (q/q′) is the Fermi level at which those charges tie. Levels are counted from the same method's conduction edge in the perfect cell, with its atoms at rest, so a negative one is in the gap and a positive one in the band. That edge is at Γ, from a 2×2×2 mesh. Electrons that spread over more than a quarter of the atoms are the band's, and give no value. Atoms' shares and charges, lengths and harmonic wavenumbers are r²SCAN's. A free energy adds the ideal gas and three modes for each atom that comes or goes, and no other change in the film's vibrations or edges. To see whether the glass itself had relaxed, each full shell's form was undone, with any missing O put back in the best of up to 25 holes. A form one hop away wasn't, and may include such a gain. It's the end of one of the lowest few hops, and others may end lower. In, Ga and Zn count as bonded to O within 2.65, 2.35 and 2.5 Å, and to H within 2.45, 2.2 and 2.25. A bond to O is broken or made if it passes that by 0.15 Å on both sides. Coordinates are in Å from the O, the vacant site, the H or the middle of two H.", "film's_making": "The film is modelled by 8 cubic, periodic and stoichiometric cells of 168 atoms, with no surface and no hydrogen of their own. A learned potential cooled each from a melt, at 10 K/ps from 1,900 to 700 K, at no pressure. r²SCAN relaxed the cells to zero pressure, though a cube keeps a shear stress of about 1 GPa, and aged them: it put a vacancy (neutral, and +2) or a proton at each O, or a hydride beside each metal atom, relaxed, undid that and relaxed again, and kept any form that was over 0.04 eV lower with no O–O or metal–metal bond. A wider search can still find lower ones. A sputtered or ALD film isn't made so, and its structure may differ.", "known_errors": "At 34 sites r²SCAN's search was repeated with twice the effort and another seed. Of their 60 forms, 49 kept their energy within 0.05 eV. Seven came out lower, by up to 0.4 eV (about 30% of r²SCAN's gap), and four higher, by up to 0.75. Forms in five compositions were relaxed again in cells eight times as large, in r²SCAN at the lower cutoff and with no new search. Some bare vacancies then gave their electrons to the band, and fell by 0.4 to 1.5 eV (30% of r²SCAN's gap or more), so the small cell can hold forms that a film wouldn't. They were all three neutral ones whose filled level lay within 0.3 eV of the conduction edge, three of 13 from there to 0.7, and seven of nine at +1 within 0.6, but none of 13 deeper forms. With electrons kept at the defect, 39 levels moved by 0.05 eV (root mean square; 4% of that gap), and 81 formation energies by 0.06, but 20 others, in which more than five atoms move over 0.5 Å, by 0.18 (15%). At the same structures, 16 r²SCAN levels differed in VASP by 0.04 eV, and 40 formation energies by 0.07 (root mean squares; 3 and 5% of the gap). From each method's conduction edge, 29 levels lay on average 0.57 eV higher in r²SCAN than in the RPA with G₀W₀'s edge, and 0.40 higher in HSE06 (19 and 14% of G₀W₀'s gap). DD-PBE0's and HISS's differed from the RPA's by 2 and 5% of it (root mean squares), though their gaps are 17% wider. Where the ionised vacancy barely stays at its site, how far it settles depends on the search. ", "lab_check": "We found no measured thermodynamic level or formation energy of this defect in an amorphous film, so those and their trends with composition are unchecked. In crystalline ZnO, each method makes the vacancy deep, with no stable +1 charge, as is observed. Its filled level's depth there was 32% (1.0 eV) less than its absorption peak's energy in HSE06, which misses our bar of 0.8 eV, and 9 to 11% less in DD-PBE0 and HISS. With no bar set, 53 neutral vacancies' filled levels in amorphous InGaZnO₄ were compared with the mean optical depths of states in two sorts of transistor, which were put down to vacancies only by comparison with DFT. On average HSE06's were 17 and 31% too shallow, DD-PBE0's 36 and 13% too deep, and HISS's within 15%. HSE06's gap of amorphous InGaZnO₄ is 21% under measured ones, and DD-PBE0's and HISS's are 8 to 9% over.", "cell": {"atoms": "In42 Ga14 Zn14 O98", "side_Å": 13.0, "film's_density_g/cm³": 6.27}, "site": "cell 3, site 71 (In2GaZn), an O that was chosen at random, apart from its cell's others", "that_O_in_the_perfect_film": {"its_metals_(and_how_many_O_each_has)": "Ga at 1.84 Å (4 O), Zn at 2.11 Å (4 O), In at 2.17 Å (6 O), In at 2.32 Å (6 O)", "Bader_charge_e": -1.31, "electron's_potential_energy_over_the_mean_at_O_eV": 0.06, "atoms_within_3.5_Å_xyz": "O 0.00 0.00 0.00; Ga -0.50 0.26 -1.75; Zn -0.95 -1.83 0.46; In 1.96 0.40 0.85; In -1.07 1.24 1.65; O -1.99 -0.69 1.72; O -2.29 0.67 -1.61; O 0.90 1.13 2.49; O -0.50 -1.45 -2.58; O -0.89 2.86 0.24; O 0.35 -3.06 -0.25; O 2.12 -1.67 1.59; O 2.91 -0.54 -1.04; O 2.23 2.23 -0.14; O 0.67 1.17 -2.88"}, "cell's_gap_eV": {"r²SCAN": 1.14, "HSE06": 2.22, "DD-PBE0": 3.01, "HISS": 3.12, "HSE06, relaxed": 2.33}, "calculated_static_permittivity_in_the_correction": 13.9, "charges": [{"charge": "+2", "starting_structures": "28, of which 6 went to another place or bonding", "film's_change": {"furthest_move": "O by 1.14 Å", "move_over_0.5_Å": "13 O, 1 In, 2 Ga and 1 Zn", "bonds_broken": "4 In–O, 1 Ga–O and 2 Zn–O", "bonds_made": "5 In–O, 2 Ga–O and 2 Zn–O"}, "atoms_within_3.5_Å_xyz": "Zn -0.87 -1.87 0.08; O -1.41 -0.67 1.47; O -0.45 -1.38 -1.80; In 2.25 0.38 1.00; In -1.02 1.42 1.81; Ga -0.84 0.19 -2.58; O 0.95 1.05 2.47; O -0.67 2.88 0.22; O -2.31 0.95 -1.80; O 2.91 -0.58 -0.90; O 2.15 -1.69 1.61; O 2.35 2.16 -0.06; O 0.41 -3.24 -0.23; O 0.70 1.16 -2.99; O -2.97 1.48 0.79", "formation_energy_eV": {"r²SCAN": 3.24, "HSE06": 3.29, "DD-PBE0": 4.0, "HISS": 4.3, "HSE06, relaxed": 3.39}, "of_which_the_images'_correction_in_r²SCAN_eV": 0.38, "a_lower_form_one_hop_away": {"hop": "the vacancy moves", "barrier_in_r²SCAN_eV": 0.44, "formation_energy_eV": {"r²SCAN": 1.78, "HSE06": 1.92, "DD-PBE0": 2.63, "HISS": 3.05, "HSE06, relaxed": 2.01}}}, {"charge": "+1", "starting_structures": "5, of which 2 gave electrons to the conduction band", "trapped_electrons": {"of_the_highest_filled_level": "Ga with 3 O has 24% (and gains 0.41 e), In with 5 O has 5% (and gains 0.11 e)", "closest_of_those_metals": "Ga–In at 3.79 Å, against 3.58 in the perfect film"}, "film's_change": {"furthest_move": "Zn by 0.48 Å", "bonds_broken": "1 Zn–O", "bonds_made": "1 Zn–O"}, "trapped_electrons'_Kohn–Sham_level_eV": {"r²SCAN": -0.15, "HSE06": -0.48, "DD-PBE0": -1.16, "HISS": -0.89, "HSE06, relaxed": -0.69}, "formation_energy_eV": {"r²SCAN": 3.96, "HSE06": 3.99, "DD-PBE0": 4.38, "HISS": 4.8, "HSE06, relaxed": 4.02}, "of_which_the_images'_correction_in_r²SCAN_eV": 0.12}, {"charge": "0", "starting_structures": "35, of which 8 gave electrons to the conduction band", "trapped_electrons": {"of_the_highest_filled_level": "In with 4 O has 17% (and gains 0.63 e), Ga with 3 O has 17% (and gains 0.56 e)", "closest_of_those_metals": "In–Ga at 2.73 Å, against 3.58 in the perfect film"}, "film's_change": {"furthest_move": "O by 0.80 Å", "move_over_0.5_Å": "1 O, 1 In and 1 Zn", "bonds_broken": "1 In–O and 1 Zn–O", "bonds_made": "2 Zn–O"}, "atoms_within_3.5_Å_xyz": "In 1.35 0.21 0.46; Ga -0.40 0.22 -1.63; Zn -1.08 -2.15 0.52; In -1.21 1.37 1.74; O -1.88 -0.67 1.59; O 0.78 1.03 2.36; O -2.20 0.70 -1.48; O -0.83 2.77 0.20; O -0.53 -1.47 -2.51; O 2.07 -1.59 1.50; O 2.27 2.11 -0.07; O 0.36 -3.09 -0.25; O 2.93 -0.58 -1.08; O 0.60 1.17 -2.93", "trapped_electrons'_Kohn–Sham_level_eV": {"r²SCAN": -0.72, "HSE06": -1.35, "DD-PBE0": -2.08, "HISS": -1.94, "HSE06, relaxed": -1.44}, "formation_energy_eV": {"r²SCAN": 3.99, "HSE06": 3.76, "DD-PBE0": 3.8, "HISS": 4.25, "HSE06, relaxed": 3.73}}], "level_(+2/0)_from_the_conduction_edge_eV": {"r²SCAN": 0.37, "HSE06": 0.23, "DD-PBE0": -0.1, "HISS": -0.02, "HSE06, relaxed": 0.17}, "that_level_with_the_lower_forms_one_hop_away_eV": {"r²SCAN": 1.1, "HSE06": 0.92, "DD-PBE0": 0.58, "HISS": 0.6, "HSE06, relaxed": 0.86}, "stable_charge_at_the_conduction_edge,_before_any_hop": {"r²SCAN": "+2", "HSE06": "+2", "DD-PBE0": "0", "HISS": "0", "HSE06, relaxed": "+2"}, "those_methods_agree_on_it": false, "levels_with_every_charge_at_the_chosen_site_eV": {"(+2/+1)": {"r²SCAN": 0.72, "HSE06": 0.7, "DD-PBE0": 0.38, "HISS": 0.5, "HSE06, relaxed": 0.62}, "(+1/0)": {"r²SCAN": 0.02, "HSE06": -0.23, "DD-PBE0": -0.58, "HISS": -0.55, "HSE06, relaxed": -0.29}}, "correlation_energy_U_there,_the_second_electron's_level_less_the_first's_eV": {"r²SCAN": -0.7, "HSE06": -0.92, "DD-PBE0": -0.96, "HISS": -1.05, "HSE06, relaxed": -0.91}, "notes": ["At charge +2, the film doesn't go back once the defect is undone, but in r²SCAN stays 0.13 eV over where it began.", "At charge +1, in r²SCAN and HSE06, the highest filled level lies over the conduction edge or within 0.6 eV of it, so in a larger cell the band may take its electrons.", "In DD-PBE0 and HISS, the other charge is the stable one after that hop."], "note_on_the_runs": "A run of rough relaxations has up to four, with the time of all and the steps of the longest.", "run_times": ["rough r²SCAN relaxations of a search, in our DFT code, 28 runs (167 to 168 atoms): 92 to 702 s each on 8 vCPUs (AMD EPYC, Intel Xeon).", "relaxations with a learned potential, and not DFT, 2 runs (167 atoms): 6 s each on one shared H100.", "r²SCAN relaxation and single point, in our DFT code, 6 runs (167 to 168 atoms): 211 to 535 s each on 8 vCPUs (AMD EPYC).", "single points in HSE06, DD-PBE0, HISS, with the search for lower states, in our DFT code, 4 runs (167 to 168 atoms): 48 to 72 s each on one H200.", "HSE06 relaxation and single point, in our DFT code, 4 runs (167 to 168 atoms): 23 to 49 s each on one H200.", "rough r²SCAN relaxations of a search, in our DFT code, 2 runs (167 atoms): 193 to 755 s each on 4 vCPUs (AMD EPYC, Intel Xeon).", "the molecule O₂ in each method, in our DFT code (2 atoms): 46 s on one H200.", "r²SCAN force constants by finite differences, in our DFT code (168 atoms): 259 s on 8 vCPUs (AMD EPYC).", "single points in r²SCAN, HSE06, DD-PBE0, HISS, with the search for lower states, in our DFT code (168 atoms): 135 s on one H200.", "single points in HSE06, with the search for lower states, in our DFT code (168 atoms): 39 s on one H200."]}